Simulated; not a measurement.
{"formula": "GeSi", "space_group": "F-43m", "property": "point defect", "of": {"defect": "Y on Ge's site"}, "method": {"name": "HSE06 supercell at one k-point, with the atoms relaxed from where r²SCAN left them after a search in PBEsol, and corrected for its size, with r²SCAN's changes of energy in a larger supercell of 256 atoms", "program": "VASP 6.6.1, with our DFT code for the band gap and the permittivities, our DFT code for the step to the valence-band top, and pydefect 0.10.1 for the correction", "known_error": "This sort of defect wasn't checked systematically, but donors' levels deeper than 0.1 eV were 0.3 eV from measured ones on average, and anion vacancies' 0.5 eV; those tests had no larger supercell and no relaxation in the hybrid. This method failed a later check on impurities of many sorts, though it would have passed without the cases in Ge. It missed 11 of 52 measured levels, and we allowed at most a fifth. With each missed one put at a band edge, it was off by 17% of the gap on average, and a guess of mid-gap by 24%. That leaves out 54 more, which it hadn't settled or hadn't been run for. Of the 33 in hosts other than Ge it missed 2, and was off by 9%, against that guess's 24%. Any check of this hybrid's levels against measurement, here or in the notes, used r²SCAN's step from the supercell's highest filled level to the valence-band top. None was repeated with the hybrid's own step, which is used here. That step is calculated in our DFT code, and is taken to be the same in VASP. None of our checks against measurement used the larger supercell that is used here, or its k-point."}, "notes": ["Charges from +1 to −1 were calculated, in a supercell of 54 atoms whose images lie 11.8 Å apart. There, at one mean-value k-point, away from Γ, VASP relaxed ten defect structures with PBEsol, and then, with r²SCAN, the best at each charge that the defect held. A relaxation stops, often at its first step in the second functional, once it is predicted to gain under 4 meV more in the first or 8 meV in the second, and that gain is counted. One that runs out of steps may have up to 50 meV left. The size correction (after Kumagai and Oba) uses a static permittivity of 13.0."], "caution": "Some of these results are doubtful; see the notes after them.", "values": {"host_band_gap_eV": 1.1, "stable_charges": [1, 0, -1], "transition_levels": [{"charges": "+1/0", "above_valence_band_eV": 0.17, "below_conduction_band_eV": 0.93}, {"charges": "0/-1", "above_valence_band_eV": 0.23, "below_conduction_band_eV": 0.87}]}, "structure": {"cell": {"a": 5.545}, "sites": [["Ge", "4a", 0, 0, 0], ["Si", "4c", 0.25, 0.25, 0.25]], "relaxed_in": "r²SCAN", "starting_structure": "a calculated one from the Materials Project"}, "ground_state": {"method": "r²SCAN", "program": "our DFT code", "energy_above_hull_meV_per_atom": 13, "magnetic_order": "none"}, "notes_on_the_results": {"notes": ["VASP then relaxed the perfect cell and three of the defect's structures in HSE06, on the same lattice. The perfect cell's atoms hardly moved. The valence-band top is the perfect cell's highest level, moved by HSE06's own step from its k-point to the true top, and the gap of 1.1 eV is HSE06's by our DFT code. The step from the perfect cell's highest filled level to the valence-band top is 0.26 eV, by two HSE06 runs in our DFT code on r²SCAN's structures: the perfect supercell at its one k-point, and the crystal's own cell on a k-mesh. Having only one k-point shifts that level, usually downwards through the exact exchange, and counting the step from it cancels that error.", "With r²SCAN, VASP also relaxed the states that come within 1 eV of being stable in a larger supercell, of 256 atoms whose images lie 19.2 Å apart, and corrected them likewise. That changed their energies by +0.87 eV at +1, +0.63 eV at 0 and +0.38 eV at −1. That cell is body-centred cubic, and its one k-point, the zone's corner P, at (¼, ¼, ¼), keeps the whole symmetry of a tetrahedral site. The first cell's k-point doesn't, and so it splits degenerate levels, and can lower a defect's energy and distort it falsely. So a distortion that is described here may be partly or wholly false. HSE06 wasn't run in that cell, and its energies at those charges are given the same changes. A still larger cell might move a level by up to as much again, either way.", "The structure changes from the first supercell to the larger, by about 0.3 Å at a charge of +1 and 0.5 Å at a charge of 0. So that change of energy includes a change of form, which the hybrid may not share, and the levels beside such a charge are less sure.", "As the Fermi level rises through the gap, the defect's charge goes from +1 to 0, then −1. (+1/0) lies 0.17 eV above the valence-band top and 0.93 eV below the conduction-band bottom. (0/−1) lies 0.23 eV above the valence-band top and 0.87 eV below the conduction-band bottom.", "Counting from the valence-band top, the study from r²SCAN's energies, in the same gap, has (+1/0) at 0.19 eV; (0/−1) at 0.29 eV. Not all of that study's levels are settled.", "At a charge of −1, it has 4 Si at 2.74 to 2.89 Å and 3 Ge at 3.11 to 3.29 Å, where Ge had 4 Si at 2.40 Å, and lies 1.1 Å off the site, and one Si atom has moved 1.5 Å away from the defect's site. At a charge of 0, with one unpaired electron and 60% of the atoms' spin on two Si, one Y and two Ge, it has 4 Si at 2.71 to 2.86 Å and 2 Ge at 3.19 Å, where Ge had 4 Si at 2.40 Å, and lies 1.1 Å off the site, and one Si atom has moved 1.3 Å away from the defect's site. At a charge of +1, it has 4 Si at 2.70 to 2.88 Å and 2 Ge at 3.24 Å, where Ge had 4 Si at 2.40 Å, and lies 1.1 Å off the site, and one Si atom has moved 1.1 Å away from the defect's site.", "The defect's own relaxation in HSE06 gained 0.01 eV at +1, 0.01 eV at 0 and 0.01 eV at −1.", "No figures are given for its capture of an electron at a charge of 0, since the atoms' relaxation between the two charges was calculated only in the first supercell, whose k-point can distort them falsely.", "At a charge of +1 and 0 the larger supercell changed the energy by far more than is usual, which may come from the first cell's k-point or from a change of structure, so the energies and levels there are less sure. Only the nearest neighbours are listed, so longer bonds may be left out.", "The charge 0 is stable by only 0.03 eV, which is within this method's error, so it may not be stable at all.", "Another form of this crystal is 5 meV per atom lower, so this one may be unstable to a distortion that this supercell can't hold.", "The functionals r²SCAN, HSE06 and DD-RSH-CAM agree that this defect can turn negative (an acceptor level), but not on whether it can also turn positive (a donor level): in r²SCAN it is stable at a charge of 0 and −1; in HSE06 and DD-RSH-CAM at +1, 0 and −1. A level counts here however deep it is, and needn't dope the crystal. In r²SCAN a state at a disputed charge isn't counted, so that difference may not be real. Further charges may be stable in r²SCAN. Of the levels that can be compared, (0/−1) differs most: r²SCAN, HSE06 and DD-RSH-CAM put it 26%, 21% and 24% of the way up their gaps, and differ by 5% of the gap. These results aren't independent: each hybrid starts from r²SCAN's structures and spins and tries no other charge, and r²SCAN takes HSE06's band edges.", "The remaining notes are on the crystal's structure and ground state.", "At its size, the gap in r²SCAN is typically 20 to 40% too narrow, by our tests, and can be under half the real one."]}, "run_times": {"this_property": ["Our DFT code, r²SCAN single point (2 atoms, 6×6×6 k-mesh): 2 s on 4 vCPUs (AMD EPYC 9R05).", "Our DFT code, HSE06 single point with band energies (2 atoms, 7×7×7 k-mesh, bands at 3 k-points): 6 s on 16 vCPUs (AMD EPYC).", "Our DFT code, r²SCAN single point with band energies (2 atoms, 432 k-points, bands at 4 k-points): 3 s on 4 vCPUs (Intel Xeon 6975P-C).", "Our DFT code, r²SCAN DFPT Γ-point phonons, permittivity and Born charges with their ground state (2 atoms, 7×7×7 k-mesh, 10×10×10 k-mesh for the density and further k-points of its own for the field's response): 12 s on 4 vCPUs (Intel Xeon 6975P-C).", "pydefect, finite-size charge corrections, 15 runs: 2 to 3 s each on 4 vCPUs (AMD EPYC), summing to 40 s.", "Our DFT code, HSE06 single point of the perfect supercell for the step to the valence-band top (54 atoms, 1 k-point): 18 s on 16 vCPUs (Intel Xeon).", "Our DFT code, HSE06 single point with band edges for the step to the valence-band top (2 atoms, 576 k-points): 9 s on 16 vCPUs (Intel Xeon).", "Its runs, timed or not, include those on the perfect crystal, and the semilocal search for the defect's structures."]}}